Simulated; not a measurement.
{"formula": "Cs2Pt3Se4", "space_group": "Fmmm", "property": "Seebeck coefficient against doping and temperature", "of": {"carriers": "holes"}, "method": {"name": "Boltzmann equation at a constant relaxation time, on HSE06's bands with spin–orbit coupling", "program": "The DFT code and BoltzTraP2 26.3.1", "known_error": "In our only tests with gaps over 1 eV in r²SCAN, on three oxides and TiCoSb, whose gaps reach 2.2 eV, it fell short of all 14 measured coefficients, typically by a third. Our tests had bands that were fitted to HSE06's levels at fewer k-points."}, "notes": ["Each mass is that of one parabolic band with as many holes and the same conductivity or Seebeck coefficient.", "The values without an axis are for grains of all orientations side by side.", "While one sign of carrier conducts, the coefficient depends on how the relaxation time changes with energy, and not on its length. The second set of values has scattering in proportion to the density of states, which in doped crystals missed measurements by more, nearly always falling short, and sometimes had the wrong sign.", "Doping only moves the Fermi level in the static crystal's bands, which is crude at 10²¹ per cm³. Phonon drag and polarons are left out, and whether the crystal can be so doped or so heated isn't calculated.", "The remaining notes are on the crystal's structure and ground state.", "The gap in r²SCAN+rVV10 is typically 20 to 30% too narrow, by our tests."], "caution": "Some of these results are doubtful; see the notes after them.", "structure": {"cell": {"a": 6.613, "b": 11.379, "c": 13.627}, "sites": [["Cs", "8i", 0, 0, 0.3525], ["Pt", "4a", 0, 0, 0], ["Pt", "8e", 0.25, 0.25, 0], ["Se", "16m", 0, 0.1674, 0.1157]], "relaxed_in": "r²SCAN+rVV10", "starting_structure": "a calculated one from the Materials Project"}, "values": {"net_doping_per_cm3": [1e+18, 1e+19, 1e+20, 1e+21], "seebeck_coefficient_microvolt_per_K": {"300 K": [485, 290, 121, 59], "600 K": [602, 405, 221, 99], "900 K": [684, 486, 294, 133]}, "seebeck_coefficient_with_scattering_by_density_of_states_microvolt_per_K": {"300 K": [428, 234, 67, -46], "600 K": [522, 325, 136, -14], "900 K": [594, 396, 201, 29]}, "seebeck_coefficient_by_axis_microvolt_per_K": {"a": {"300 K": [487, 292, 122, 126], "600 K": [633, 437, 259, 159], "900 K": [734, 536, 345, 182]}, "b": {"300 K": [486, 292, 124, 52], "600 K": [603, 406, 222, 91], "900 K": [680, 482, 290, 124]}, "c": {"300 K": [483, 288, 116, 14], "600 K": [581, 384, 196, 51], "900 K": [650, 453, 259, 90]}}, "conductivity_over_relaxation_time_1e18_per_ohm_m_s": {"300 K": [0.03, 0.29, 2.6, 13], "600 K": [0.021, 0.2, 1.9, 11], "900 K": [0.013, 0.13, 1.2, 8.2]}, "conductivity_over_relaxation_time_by_axis_1e18_per_ohm_m_s": {"a": {"300 K": [0.014, 0.14, 1.2, 7.8], "600 K": [0.011, 0.11, 1.0, 7.9], "900 K": [0.0082, 0.082, 0.8, 6.8]}, "b": {"300 K": [0.046, 0.45, 4.1, 21], "600 K": [0.033, 0.32, 3.0, 17], "900 K": [0.02, 0.2, 1.9, 13]}, "c": {"300 K": [0.029, 0.28, 2.5, 8.8], "600 K": [0.019, 0.18, 1.6, 6.9], "900 K": [0.01, 0.1, 0.93, 5.1]}}, "fermi_level_below_the_valence_band_top_eV": {"300 K": [-0.08, -0.02, 0.07, 0.22], "600 K": [-0.23, -0.11, 0.02, 0.19], "900 K": [-0.43, -0.25, -0.07, 0.14]}, "conductivity_mass_in_electron_masses": {"300 K": [0.95, 0.97, 1.1, 2.2], "600 K": [1.4, 1.4, 1.5, 2.7], "900 K": [2.2, 2.2, 2.3, 3.4]}, "seebeck_mass_in_electron_masses": {"300 K": [0.94, 0.94, 0.98, 2.0], "600 K": [1.2, 1.2, 1.2, 1.8], "900 K": [1.5, 1.5, 1.5, 1.7]}, "highest_power_factor_over_relaxation_time_1e10_W_per_m_K2_s": {"300 K": 4.4, "600 K": 11, "900 K": 15}, "doping_at_that_power_factor_per_cm3": {"300 K": 1e+21, "600 K": 5e+20, "900 K": 6e+20}, "seebeck_coefficient_at_that_power_factor_microvolt_per_K": {"300 K": 59, "600 K": 129, "900 K": 166}, "with_a_coefficient_of_at_least_100_microvolt_per_K": {"highest_power_factor_over_relaxation_time_1e10_W_per_m_K2_s": {"300 K": 3.9}, "doping_at_that_power_factor_per_cm3": {"300 K": 7e+19}, "seebeck_coefficient_at_that_power_factor_microvolt_per_K": {"300 K": 140}}, "gap_of_these_bands_eV": 2.14}, "ground_state": {"method": "r²SCAN+rVV10", "program": "dft", "energy_above_hull_meV_per_atom": 0, "magnetic_order": "none"}, "notes_on_the_results": {"notes": ["HSE06's levels were calculated at every k-point. A rough fit to them, from r²SCAN's bands, served only to choose the first of those k-points.", "The bands have a gap of 2.14 eV, against a gap of 1.45 eV in r²SCAN with spin–orbit coupling.", "Within 0.3 eV of their top, the valence bands have maxima at the zone-boundary point k = (0, 1, 1) (one valley). Here k is in the reciprocal axes of the conventional cell. Valleys with a barrier of under 15 meV between them count as one. Where two bands cross, the interpolation can make the crossing look like a valley.", "The sums count the calculated bands' states within 1.2 eV of the band edges, with BoltzTraP2's limit on the Fermi function's argument (fd._FD_XMAX) set to 60. For the second set, our script finds the mean squared velocity at each energy in bins of 0.005 meV, on up to eight randomly shifted k-meshes.", "BoltzTraP2 interpolated the bands from 187 k-points that symmetry leaves distinct, and misses further points near the edges by about 1 meV. As a check, the sums were repeated with those further points in the interpolation, with other random shifts. That changes the given tables of Seebeck coefficients and conductivities by 2% or less, with a coefficient's size taken as at least 86 μV/K and at most 500.", "The highest power factor is sought among the dopings of 10¹⁷ to 10²¹ per cm³ that give the coefficient the carriers' own sign, and leave the Fermi level within 0.5 eV of the gap. At 300 K it is still rising at one of those limits. At 300 K its coefficient is under 100 μV/K in size, so the carriers' own conduction of heat would leave a poor thermoelectric."]}, "run_times": {"this_property": ["r²SCAN single point, 2 runs (9 atoms): 9 s (32 k-points) and 20 s (189 k-points) on 4 vCPUs (AMD EPYC).", "r²SCAN single point with band energies, 3 runs (9 atoms, 32 k-points): from 14 s (bands at 32 k-points) to 22 s (bands at 74 k-points) on 4 vCPUs (AMD EPYC), summing to 51 s.", "r²SCAN+SOC single point with band energies, 6 runs (9 atoms, 32 k-points): from 10 s (bands at 16 k-points) to 27 s (bands at 67 k-points) on 16 vCPUs (AMD EPYC), summing to 95 s.", "r²SCAN+SOC single point with band energies (9 atoms, 32 k-points, bands at 8 k-points): 24 s on 4 vCPUs (AMD EPYC).", "Gaussian-process model of a hybrid's correction to the bands, 4 runs: 1 to 2 s each on 4 vCPUs (AMD EPYC), summing to 6 s.", "HSE06+SOC single point with band energies, 4 runs (9 atoms, 3×3×3 k-mesh, light settings): from 56 s (bands at 9 k-points) to 67 s (bands at 12 k-points) on 32 vCPUs (AMD EPYC), summing to 4.2 min.", "HSE06+SOC single point with band energies, 5 runs (9 atoms, 3×3×3 k-mesh, light settings): from 2.4 min (bands at 6 k-points) to 17 min (bands at 54 k-points) on 32 vCPUs (Intel Xeon), summing to 34 min.", "BoltzTraP2, band interpolation and Boltzmann transport, 2 runs (9 atoms, 9 bands): 16 s (187 irreducible k-points) and 16 s (223 irreducible k-points) on 4 vCPUs (Intel Xeon).", "BoltzTraP2, band interpolation and search for valleys (9 atoms, 9 bands, 187 irreducible k-points): 4 s on 4 vCPUs (Intel Xeon).", "Together these used 21 vCPU-hours."]}}